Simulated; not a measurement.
{"formula": "CoO2", "space_group": "C2/m", "property": "Bader charges", "method": {"name": "r²SCAN+U+rVV10 (U = 2.3 eV on Co), with Bader's analysis of the density", "program": "our DFT code", "known_error": "In our tests on over 100 crystals, our DFT code's and VASP's mean charges of an element differed by 0.01 e in the median, and by about 0.3 e at most, in perchlorates, where our DFT code's match a calculation with all the electrons."}, "notes": ["A Bader charge is not an oxidation state: in a salt it's usually smaller, and in an alloy it also counts how the atoms share the space.", "Our own script averages the atoms' charges, and gives any maximum of the density on a bond between two like atoms of a non-metal or metalloid to those atoms.", "The remaining notes are on the crystal's structure and ground state.", "In our tests on oxides, the gap in r²SCAN with a U missed measured ones by 0.5 eV on average, and was about as often too wide as too narrow.", "r²SCAN+U+rVV10 can choose the wrong magnetic order, or give one to a crystal that really has none.", "With a U, an order of the d orbitals can distort a crystal far more than it really does."], "caution": "The crystal's structure or ground state is in some doubt; see the notes after the results.", "values": {"mean_charges_e": {"Co": 1.69, "O": -0.84}, "mean_basin_volumes_Å3": {"Co": 6.7, "O": 11.4}}, "structure": {"cell": {"a": 4.896, "b": 2.781, "c": 8.855, "beta": 101.05}, "sites": [["Co", "2a", 0, 0, 0], ["Co", "2d", 0, 0.5, 0.5], ["O", "4i", 0.1302, 0, 0.3929], ["O", "4i", 0.2955, 0, 0.8929]], "relaxed_in": "r²SCAN+U+rVV10 (U = 2.3 eV on Co)", "starting_structure": "a calculated one from the Materials Project"}, "ground_state": {"method": "r²SCAN+U+rVV10", "program": "our DFT code", "energy_above_hull_meV_per_atom": 200, "magnetic_order": "antiferromagnetic"}, "notes_on_the_results": {"notes": ["The remaining notes are on the crystal's structure and ground state.", "The crystal's structure is within 0.1 Å of space group R-3m.", "The crystal's relaxation began in space group C2/c with 6 atoms in the primitive cell, and didn't keep that symmetry.", "Another structure of this formula, one from our own calculations in space group Pnnm, lies 85 meV per atom below the crystal.", "Another structure of this formula, in space group C2/m, lies 52 meV per atom below the crystal."]}, "run_times": {"this_property": ["Our DFT code, r²SCAN+U+rVV10 single point with Bader charges (12 atoms, 360 k-points, spin-polarised): 70 s on 16 vCPUs (AMD EPYC)."]}}